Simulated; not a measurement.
{"formula": "LiAsF6·H2O", "space_group": "Imma", "property": "phonon spectrum", "method": {"name": "harmonic phonons by finite displacements in r²SCAN", "program": "The DFT code for the forces and phonopy 4.13 for the interpolation, with our own scripts for the force constants and sums", "known_error": "In our tests of r²SCAN on insulators without moments, the highest optical frequency at Γ, without any longitudinal shift, was typically 1.3% from the measured one (91 crystals) and the entropy at 298 K 1.2% (62), with nine in ten within about 6 and 4%, but one soft polar mode was 30% too low."}, "notes": ["The force constants are from frozen waves at 5 distinct wavevectors, on a superlattice that is at least 12 Å across.", "The LO–TO splitting is from Born charges and ε∞ found by perturbation theory with r²SCAN.", "The optical frequencies at Γ are without the shift of the longitudinal modes.", "The sums over the modes are given whether or not the crystal survives to each temperature, and leave out anharmonicity and thermal expansion.", "An instability between the calculated wavevectors could be missed, as could a weak one to a uniform strain.", "The Debye temperature is that of a Debye spectrum with the same mean frequency, and can lie far from the usual one, which rests on the sound waves.", "The dispersion's lines are in the reciprocal axes of the conventional cell, and run from Γ up to the wave that doubles the primitive cell. A point with * is interpolated, which is least sure for the lowest branches, and can make a real mode imaginary. At ζ = 0 the longitudinal modes have their shift for that direction.", "Wavevectors q are in the reciprocal axes of the conventional cell. After ≡ comes the shortest equivalent one.", "The remaining notes are on the crystal's structure and ground state.", "The gap of a halide in r²SCAN is typically 25 to 35% too narrow, by our tests."], "values": {"has_imaginary_modes": false, "highest_frequency_cm-1": 3751, "optical_frequencies_at_gamma_cm-1": [46, 77, 78, 78, 80, 91, 101, 106, 120, 156, 162, 180, 191, 196, 213, 222, 228, 238, 245, 245, 251, 272, 273, 273, 289, 298, 347, 353, 359, 361, 363, 364, 368, 374, 400, 400, 406, 409, 420, 447, 486, 540, 560, 580, 585, 608, 621, 630, 676, 680, 681, 683, 687, 690, 700, 708, 722, 1647, 1650, 3672, 3674, 3735, 3739], "highest_longitudinal_frequency_at_gamma_cm-1": 3751, "frequencies_at_zone_boundary_cm-1": {"q = (0, 0, 1) ≡ (0, 1, 0)": [39, 57, 61, 73, 75, 75, 80, 84, 85, 86, 100, 113, 150, 166, 174, 189, 195, 215, 230, 232, 239, 250, 261, 263, 281, 283, 287, 297, 346, 353, 359, 359, 359, 368, 370, 373, 376, 381, 396, 398, 400, 408, 455, 531, 539, 553, 576, 600, 604, 622, 656, 663, 668, 674, 680, 681, 693, 694, 737, 752, 1647, 1653, 3674, 3676, 3735, 3749], "q = (0, 1/2, 1/2)": [46, 55, 64, 65, 67, 69, 72, 86, 92, 93, 107, 108, 156, 166, 178, 180, 202, 214, 234, 234, 237, 247, 249, 254, 270, 279, 282, 298, 310, 353, 354, 359, 361, 362, 368, 380, 386, 388, 396, 397, 406, 436, 450, 515, 545, 550, 568, 573, 610, 618, 639, 668, 676, 678, 688, 693, 708, 725, 727, 727, 1650, 1652, 3673, 3678, 3736, 3741], "q = (1/2, 0, 1/2)": [46, 50, 53, 55, 66, 81, 83, 84, 91, 98, 99, 115, 150, 164, 173, 183, 209, 209, 229, 237, 242, 248, 250, 253, 271, 280, 282, 314, 340, 340, 349, 357, 361, 363, 367, 371, 382, 382, 386, 396, 404, 429, 465, 478, 558, 562, 563, 592, 607, 628, 650, 666, 677, 678, 685, 693, 697, 719, 731, 744, 1649, 1653, 3674, 3677, 3736, 3739], "q = (1/2, 1/2, 0)": [52, 52, 61, 61, 71, 71, 82, 82, 87, 87, 104, 104, 157, 157, 185, 185, 207, 207, 234, 234, 242, 242, 250, 250, 273, 273, 304, 304, 338, 338, 355, 355, 359, 359, 372, 372, 381, 381, 402, 402, 409, 409, 471, 471, 571, 571, 579, 579, 616, 616, 658, 658, 680, 680, 693, 693, 700, 700, 742, 742, 1649, 1649, 3674, 3674, 3739, 3739]}, "dispersion_cm-1": {"(ζ, 0, 0)": {"ζ = 0": [0, 0, 0, 46, 77, 78, 78, 80, 91, 101, 106, 120, 156, 173, 180, 191, 196, 213, 222, 230, 238, 245, 247, 251, 273, 273, 284, 289, 341, 347, 353, 359, 361, 363, 364, 368, 374, 400, 406, 409, 420, 422, 447, 486, 540, 560, 580, 585, 608, 621, 676, 680, 681, 683, 687, 690, 700, 708, 722, 758, 1647, 1650, 3672, 3674, 3735, 3739], "ζ = 1/2*": [41, 48, 52, 61, 69, 75, 78, 82, 90, 97, 98, 113, 157, 157, 177, 191, 206, 207, 229, 237, 239, 247, 250, 256, 273, 273, 287, 315, 338, 349, 350, 356, 363, 365, 365, 366, 375, 387, 392, 400, 410, 418, 465, 474, 559, 576, 583, 585, 611, 627, 639, 675, 677, 683, 689, 692, 695, 696, 738, 758, 1648, 1650, 3673, 3674, 3734, 3742], "ζ = 1": [39, 57, 61, 73, 75, 75, 80, 84, 85, 86, 100, 113, 150, 166, 174, 189, 195, 215, 230, 232, 239, 250, 261, 263, 281, 283, 287, 297, 346, 353, 359, 359, 359, 368, 370, 373, 376, 381, 396, 398, 400, 408, 455, 531, 539, 553, 576, 600, 604, 622, 656, 663, 668, 674, 680, 681, 693, 694, 737, 752, 1647, 1653, 3674, 3676, 3735, 3749]}, "(0, ζ, 0)": {"ζ = 0": [0, 0, 0, 46, 77, 78, 79, 80, 91, 101, 106, 120, 156, 162, 184, 191, 196, 213, 222, 228, 243, 245, 245, 251, 272, 273, 289, 298, 300, 347, 353, 359, 361, 363, 368, 374, 394, 400, 406, 408, 409, 420, 447, 533, 540, 560, 580, 585, 608, 621, 630, 676, 680, 683, 687, 690, 699, 708, 722, 739, 1647, 1650, 3672, 3674, 3739, 3751], "ζ = 1/2*": [34, 38, 64, 66, 68, 73, 79, 81, 93, 98, 100, 101, 153, 165, 183, 187, 195, 213, 228, 232, 246, 246, 249, 255, 274, 277, 296, 297, 312, 350, 355, 357, 361, 363, 368, 376, 389, 395, 402, 404, 408, 408, 452, 532, 546, 549, 578, 592, 613, 616, 643, 668, 676, 678, 680, 692, 697, 698, 738, 739, 1647, 1651, 3673, 3675, 3737, 3750], "ζ = 1": [39, 57, 61, 73, 75, 75, 80, 84, 85, 86, 100, 113, 150, 166, 174, 189, 195, 215, 230, 232, 239, 250, 261, 263, 281, 283, 287, 297, 346, 353, 359, 359, 359, 368, 370, 373, 376, 381, 396, 398, 400, 408, 455, 531, 539, 553, 576, 600, 604, 622, 656, 663, 668, 674, 680, 681, 693, 694, 737, 752, 1647, 1653, 3674, 3676, 3735, 3749]}, "(0, 0, ζ)": {"ζ = 0": [0, 0, 0, 46, 77, 78, 78, 80, 96, 101, 106, 120, 162, 165, 180, 191, 196, 213, 222, 228, 238, 245, 245, 251, 272, 273, 273, 298, 301, 347, 353, 359, 361, 364, 366, 368, 374, 400, 400, 409, 418, 447, 456, 486, 540, 560, 580, 585, 608, 621, 630, 676, 680, 681, 683, 687, 700, 708, 722, 748, 1650, 1657, 3674, 3680, 3735, 3739], "ζ = 1/2*": [48, 52, 54, 60, 68, 73, 76, 81, 90, 97, 107, 109, 157, 168, 175, 182, 203, 213, 229, 237, 245, 246, 247, 252, 272, 279, 279, 299, 319, 350, 358, 359, 361, 361, 363, 370, 385, 390, 394, 401, 408, 441, 448, 507, 539, 557, 565, 578, 604, 624, 636, 673, 676, 678, 678, 698, 706, 716, 732, 733, 1648, 1654, 3673, 3679, 3736, 3740], "ζ = 1": [39, 57, 61, 73, 75, 75, 80, 84, 85, 86, 100, 113, 150, 166, 174, 189, 195, 215, 230, 232, 239, 250, 261, 263, 281, 283, 287, 297, 346, 353, 359, 359, 359, 368, 370, 373, 376, 381, 396, 398, 400, 408, 455, 531, 539, 553, 576, 600, 604, 622, 656, 663, 668, 674, 680, 681, 693, 694, 737, 752, 1647, 1653, 3674, 3676, 3735, 3749]}}, "density_of_states": {"bin_width_cm-1": 200, "percent_of_modes": [25, 35, 13, 18, 0, 0, 0, 0, 3, 0, 0, 0, 0, 0, 0, 0, 0, 0, 6]}, "mean_frequency_cm-1": 596, "mean_frequency_by_element_cm-1": {"Li": 321, "H": 1700, "As": 352, "O": 383, "F": 351}, "debye_temperature_of_the_mean_frequency_K": 1144, "widest_gap_cm-1": 2015, "branch_groups": [{"branches": 12, "range_cm-1": [0, 120], "kinetic_energy_percent": {"F": 77, "As": 19}}, {"branches": 6, "range_cm-1": [150, 215], "kinetic_energy_percent": {"O": 73, "H": 12}}, {"branches": 6, "range_cm-1": [222, 263], "kinetic_energy_percent": {"F": 91}}, {"branches": 20, "range_cm-1": [270, 533], "kinetic_energy_percent": {"F": 54, "Li": 25}}, {"branches": 16, "range_cm-1": [539, 759], "kinetic_energy_percent": {"F": 63, "H": 23, "As": 11}}, {"branches": 2, "range_cm-1": [1647, 1657], "kinetic_energy_percent": {"H": 93}}, {"branches": 2, "range_cm-1": [3672, 3680], "kinetic_energy_percent": {"H": 96}}, {"branches": 2, "range_cm-1": [3734, 3751], "kinetic_energy_percent": {"H": 93}}], "zero_point_energy_meV_per_atom": 110.9, "vibrational_free_energy_meV_per_atom": {"50 K": 111, "100 K": 108, "200 K": 99, "298 K": 82, "600 K": -2, "1000 K": -164}, "vibrational_entropy_J_per_K_mol_atoms": {"50 K": 2.1, "100 K": 5.8, "200 K": 13.2, "298 K": 19.4, "600 K": 33.1, "1000 K": 44.3}, "isochoric_heat_capacity_J_per_K_mol_atoms": {"50 K": 3.6, "100 K": 7.6, "200 K": 13.8, "298 K": 17.3, "600 K": 21.2, "1000 K": 22.7}, "isochoric_specific_heat_at_298_K_J_per_g_K": 0.891, "mean_on_site_force_constant_N_per_m": {"Li": 46, "H": 291, "As": 850, "O": 598, "F": 190}, "rms_displacement_along_one_axis_at_298_K_Å": {"Li": 0.145, "H": 0.208, "As": 0.108, "O": 0.134, "F": 0.156}, "rms_displacement_along_one_axis_at_0_K_Å": {"Li": 0.094, "H": 0.155, "As": 0.041, "O": 0.074, "F": 0.07}, "rms_displacement_by_axis_at_298_K_Å": {"Li": {"a": 0.137, "b": 0.142, "c": 0.156}, "H": {"a": 0.216, "b": 0.194, "c": 0.213}, "As": {"a": 0.111, "b": 0.103, "c": 0.11}, "O": {"a": 0.124, "b": 0.13, "c": 0.147}, "F": {"a": 0.159, "b": 0.151, "c": 0.157}}}, "structure": {"cell": {"a": 7.406, "b": 10.491, "c": 6.13}, "sites": [["Li", "4c", 0.25, 0.25, 0.25], ["H", "8h", 0, 0.1766, 0.5142], ["As", "4a", 0, 0, 0], ["O", "4e", 0, 0.25, 0.418], ["F", "8h", 0, 0.0293, 0.7221], ["F", "16j", 0.1663, 0.1157, 0.035]], "relaxed_in": "r²SCAN", "starting_structure": "a measured one from the Crystallography Open Database"}, "ground_state": {"method": "r²SCAN", "program": "dft", "energy_above_hull_meV_per_atom": 0, "magnetic_order": "none"}, "notes_on_the_results": {"notes": ["The zone's boundary is listed only where a wave doubles the cell. The softest mode there has 62% of its kinetic energy on F and 38% on As."]}, "run_times": {"this_property": ["r²SCAN single point (22 atoms, 4×4×4 k-mesh): 10 s on 4 vCPUs (AMD EPYC).", "r²SCAN single point, 92 runs: from 7 s (22 atoms, 4×4×4 k-mesh) to 28 s (44 atoms, 32 k-points) on 16 vCPUs (AMD EPYC), summing to 23 min.", "r²SCAN DFPT permittivity and Born charges with their ground state (22 atoms, 45 k-points, further k-points of its own for the field's response): 11 s on 16 vCPUs (AMD EPYC).", "phonopy, phonon spectrum and thermal properties from given force constants (22 atoms): 9 s on 4 vCPUs (AMD EPYC).", "phonopy, phonon density of states from given force constants (22 atoms): 5 s on 4 vCPUs (AMD EPYC).", "phonopy, phonon dispersion from given force constants (22 atoms): 2 s on 4 vCPUs (AMD EPYC).", "Together these used 6.1 vCPU-hours."]}}